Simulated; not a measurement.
{"formula": "NaBaYCl6", "space_group": "P-31c", "property": "Bader charges", "method": {"name": "r²SCAN+rVV10, with Bader's analysis of the density", "program": "our DFT code", "known_error": "In our tests on over 100 crystals, our DFT code's and VASP's mean charges of an element differed by 0.01 e in the median, and by about 0.3 e at most, in perchlorates, where our DFT code's match a calculation with all the electrons."}, "notes": ["A Bader charge is not an oxidation state: in a salt it's usually smaller, and in an alloy it also counts how the atoms share the space.", "Our own script averages the atoms' charges, and gives any maximum of the density on a bond between two like atoms of a non-metal or metalloid to those atoms.", "The remaining notes are on the crystal's structure and ground state.", "The gap of a halide in r²SCAN+rVV10 is typically 25 to 35% too narrow, by our tests."], "values": {"mean_charges_e": {"Na": 0.88, "Ba": 1.65, "Y": 2.19, "Cl": -0.79}, "mean_basin_volumes_Å3": {"Na": 8.9, "Ba": 28.2, "Y": 13.9, "Cl": 36.3}}, "structure": {"cell": {"a": 6.975, "c": 13}, "sites": [["Na", "2c", "1/3", "2/3", 0.25], ["Ba", "2b", 0, 0, 0], ["Y", "2d", "2/3", "1/3", 0.25], ["Cl", "12i", 0.0125, 0.3687, 0.6336]], "relaxed_in": "r²SCAN+rVV10", "starting_structure": "a calculated one from the Alexandria database"}, "ground_state": {"method": "r²SCAN+rVV10", "program": "our DFT code", "energy_above_hull_meV_per_atom": 49, "magnetic_order": "none"}, "run_times": {"this_property": ["Our DFT code, r²SCAN+rVV10 single point with Bader charges (18 atoms, 75 k-points): 44 s on 4 vCPUs (Intel Xeon)."]}}